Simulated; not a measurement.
{"formula": "Ta4Nb5Rh", "space_group": "P4/mmm", "property": "relaxed structure and formation energy", "method": {"name": "r²SCAN", "program": "dft", "known_error": "On alloys and other crystals with few anions or none in our tests, it missed measured formation enthalpies by 0.05 eV per atom and volumes by 1.5% on average. Its competing phases and elements may have used any of our builds. Put on one zero, their energies agreed within 0.13 meV per atom in nine of ten, but about one magnetic run in fifty ended in another state."}, "notes": ["A learned potential took the relaxation's first steps, and DFT finished it. No distortion of lower symmetry was looked for, except any that an order of spins or orbitals brings, so the crystal may be unstable against one.", "The values with spin–orbit coupling rest on a further run, with no atom moved. All the others leave it out.", "The hull is built from a list of measured and predicted phases of these elements, in the same method. Most of those were relaxed by a learned potential and then loosely by DFT, which in a few left the potential's cell as it was.", "In our tests the cohesive energies of 22 transition metals missed by 0.4 eV per atom on average, and a compound carries its elements' errors in proportion.", "The states at the Fermi level are averaged over about 0.1 eV.", "A label such as Ta1 counts that element's sites, in the structure's order.", "The formation energy is relative to bcc Ta, bcc Nb and fcc Rh.", "Our list of phases has no other structure of this formula, so none was compared."], "structure": {"cell": {"a": 3.279, "c": 16.343}, "sites": [["Ta", "2g", 0, 0, 0.1013], ["Ta", "2g", 0, 0, 0.3044], ["Nb", "1c", 0.5, 0.5, 0], ["Nb", "2h", 0.5, 0.5, 0.2053], ["Nb", "2h", 0.5, 0.5, 0.4048], ["Rh", "1b", 0, 0, 0.5]], "relaxed_in": "r²SCAN", "before_relaxation": {"source": "a calculated one from the Alexandria database", "space_group": "P4/mmm", "cell": {"a": 3.294, "c": 16.455}, "sites": [["Ta", "2g", 0, 0, 0.1011], ["Ta", "2g", 0, 0, 0.304], ["Nb", "1c", 0.5, 0.5, 0], ["Nb", "2h", 0.5, 0.5, 0.2051], ["Nb", "2h", 0.5, 0.5, 0.4043], ["Rh", "1b", 0, 0, 0.5]]}}, "values": {"formation_energy_eV_per_atom": -0.1, "energy_above_hull_meV_per_atom": 68, "cohesive_energy_eV_per_atom": 7.04, "band_gap_eV": 0.0, "states_at_fermi_level_per_eV_per_atom": 1.09, "unenhanced_sommerfeld_coefficient_mJ_per_K2_per_mol_of_atoms": 2.56, "density_g_per_cm3": 12.2, "volume_Å3_per_atom": 17.57, "magnetic_order": "none", "formation_energy_with_spin_orbit_eV_per_atom": -0.101, "band_gap_with_spin_orbit_eV": 0.0, "states_at_fermi_level_with_spin_orbit_per_eV_per_atom": 1.11, "dimensions_of_bonding": 3, "is_polar": false, "nearest_neighbours_Å": {"Nb–Rh": 2.79, "Ta–Nb": 2.83}, "neighbours": {"Ta1": "8 Nb (4 at 2.85 and 4 at 2.88 Å) and 6 Ta (4 at 3.28, 1 at 3.31 and 1 at 3.32 Å)", "Ta2": "8 Nb (4 at 2.83 and 4 at 2.84 Å), 1 Rh at 3.20 Å and 5 Ta (4 at 3.28 and 1 at 3.32 Å)", "Nb1": "8 Ta at 2.85 Å and 6 Nb (4 at 3.28 and 2 at 3.36 Å)", "Nb2": "8 Ta (4 at 2.83 and 4 at 2.88 Å) and 6 Nb (1 at 3.26, 4 at 3.28 and 1 at 3.36 Å)", "Nb3": "4 Rh at 2.79 Å, 4 Ta at 2.84 Å and 6 Nb (1 at 3.11, 1 at 3.26 and 4 at 3.28 Å)", "Rh": "8 Nb at 2.79 Å, 2 Ta at 3.20 Å and 4 Rh at 3.28 Å"}, "lowest_mixture_of_other_formulas": [{"formula": "Ta4Nb4Rh", "space_group": "I4/mmm", "share_of_atoms": 0.9, "formation_energy_eV_per_atom": -0.186, "structure_is_from": "Alexandria"}, {"formula": "Nb", "share_of_atoms": 0.1}], "energy_above_that_mixture_meV_per_atom": 68}, "notes_on_the_results": {"notes": ["No lower state came from starting with parallel or opposed spins."]}, "run_times": {"relaxation_and_ground_state": ["The learned potential PET-MAD, first guess at the structure, which DFT may not use (10 atoms): 11 s on 4 vCPUs (AMD EPYC).", "r²SCAN single point, 16 runs (10 atoms): from 7 s (256 k-points, light settings) to 26 s (256 k-points, spin-polarised, light settings) on 4 vCPUs (AMD EPYC), summing to 4.5 min.", "r²SCAN single point, 4 runs (20 atoms, 128 k-points, spin-polarised, light settings): 13 to 20 s each on 16 vCPUs (AMD EPYC), summing to 69 s.", "r²SCAN relaxation (10 atoms, 256 k-points, 5 steps): 8 s on 16 vCPUs (AMD EPYC).", "r²SCAN single point with band energies (10 atoms, 288 k-points, bands at 141 k-points): 9 s on 16 vCPUs (AMD EPYC).", "r²SCAN single point with density of states (10 atoms, 98 k-points, 784-point k-mesh for the density of states): 18 s on 4 vCPUs (AMD EPYC).", "r²SCAN+SOC single point with density of states (10 atoms, 98 k-points, 784-point k-mesh for the density of states): 20 s on 16 vCPUs (AMD EPYC).", "Together these used 48 vCPU-minutes."]}}